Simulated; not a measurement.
{"material": "amorphous SiO₂/largely crystalline HfO₂ with an oxide layer of 75% Ti and 25% Mg", "family": "dipole layers between amorphous silica and largely crystalline hafnia", "design": {"dopant": "Mg", "codopant": "Ti", "share": 75}, "added_cations_1e14_per_cm2": {"Mg": 1.81, "Ti": 5.44}, "method": "Learned potentials made this structure. NEP89 quenched the two films, and PET-MAD relaxed them, and then, with every mass set to 25 u, melted the middle of the stack at 5000 K, held it at 3200 K for 4.5 ps, cooled it to 1400 K in 9 ps and then to 100 K, and relaxed it. r²SCAN at 500 eV (PAW, Γ point, dipole correction) then relaxed it for up to 12 steps, towards 0.12 eV/Å. Atoms tagged 0 stayed where the potentials put them, and those tagged 2 moved as one body. The undoped stacks' and crystalline oxides' values were calculated beforehand in the DFT code, with the same PAW files. A threshold shift is the vacuum step of a blank, which is the same stack with a layer of HfO₂, less this stack's.", "check_against_measurements": "This method missed its check: for six elements, differences between mean shifts were 0.32 V off, where 0.25 was allowed and predicting no change gives 0.44. That supports a large change's direction, and not its size. The other quantities are unchecked. Measured with Ti alone, in other stacks: about +0.25 V for 1 nm of its oxide (Maeng et al., Applied Physics Letters 96, 082905, 2010).", "limits": "There is no silicon channel, gate metal or fixed charge, and the layer was put at the interface by hand. The potentials have no explicit long-range electrostatics. PET-MAD's energies favour large dipoles more than r²SCAN's do, so it probably exaggerates differences between layers. The slab's free faces can set its gap. The melt's height is fixed by an assumed volume for each oxide, which the added thickness mostly repeats.", "note": "This is one small glass. Its step scatters from glass to glass by 0.6 to 1.2 V, depending on the layer, so only the mean of many is a prediction. A state's shares are as the DFT code divides it among the atoms, and another division would give other shares.", "zero_of_the_shifts": "The blank only adds HfO₂ to HfO₂, which should shift nothing, yet its vacuum step lies 0.26 ± 0.05 V from that of the stack with no layer, for an unknown cause. So the zero of these shifts is unsure by about that much, and those from the blank were mostly more negative than the measured ones. This layer's mean shift is negative from the blank and positive from the stack with no layer, so the calculation doesn't show which way it moves a threshold.", "threshold_shift_of_all_cells_V": {"mean": -0.209, "standard_error": 0.064, "cells": 125, "mean_from_the_stack_with_no_layer": 0.057}, "r2SCAN": {"vacuum_step_hafnia_less_silica_eV": -1.464, "slab_gap_eV": 3.205, "highest_filled_state_shares": {"Si": 0.0, "O": 0.95, "Hf": 0.03, "Ti": 0.02, "Mg": 0.0}, "lowest_empty_state_shares": {"Si": 0.0, "O": 0.19, "Hf": 0.01, "Ti": 0.79, "Mg": 0.0}, "threshold_shift_V": 0.071, "largest_force_left_eV_per_angstrom": 0.118, "dopants": {"Mg": {"effective_coordination_number": 4.27, "oxygen_bond_angstrom": 2.013, "share_of_its_oxygens_on_Si": 0.22, "share_of_its_oxygens_on_Hf": 0.67}, "Ti": {"effective_coordination_number": 4.57, "oxygen_bond_angstrom": 1.901, "share_of_its_oxygens_on_Si": 0.14, "share_of_its_oxygens_on_Hf": 0.64}}, "Si_O_Si_bridges": 45, "oxygens_on_one_Si": 6, "O_O_bonds": 0}, "structure_from_the_learned_potentials": {"cell_angstrom": [10.5, 10.5, 29.0], "elements": "Si O O O O O O O O O Si Si O Si O O O O O Si O O Si Si Si O O Si O O O O O Si Si Si Si O O O Si O Si O O Si O Si O O O O O O O Si Si O O Si O Si Si O O Si O O O O O Si Hf Hf O Hf Hf O O O Hf O Hf O O O O O O O O O O O Hf Hf O O O O O O O O O O O Hf O O O Hf O Hf Hf O Hf O O Hf O Hf Hf O O Hf O O Hf O O Hf Hf O Hf O O O Hf O Hf O O Hf O O O Ti O Ti O O Mg O O O O Ti Mg O O Ti Ti O O Ti", "tags": "0100100000001111101000011001101000111101010101101010101100100110000111101112121222122222222111221122211212211212121112121222111221112121111212211111111111111111111111", "positions_angstrom": [[1.001, 0.464, 6.467], [0.907, 9.347, 10.186], [0.733, 9.462, 5.84], [10.414, 1.648, 6.126], [2.779, 9.141, 12.163], [9.079, 9.995, 8.804], [3.467, 5.588, 7.679], [7.79, 6.24, 5.479], [2.524, 7.428, 5.854], [0.857, 7.606, 7.792], [3.625, 1.691, 6.931], [9.263, 5.832, 6.062], [9.798, 2.391, 12.356], [4.318, 9.642, 12.065], [7.324, 1.418, 12.862], [2.431, 4.157, 14.866], [6.765, 6.387, 11.874], [1.061, 4.887, 8.028], [0.668, 0.095, 12.49], [0.24, 6.236, 8.422], [2.949, 3.075, 7.417], [9.174, 3.035, 8.158], [0.988, 7.881, 6.189], [7.863, 5.288, 11.471], [3.263, 2.916, 10.959], [4.939, 6.402, 5.531], [7.831, 2.153, 6.101], [0.45, 1.49, 11.654], [0.47, 6.322, 10.036], [4.55, 7.909, 7.611], [3.598, 3.452, 12.455], [6.599, 3.22, 8.158], [0.977, 0.293, 8.073], [2.572, 4.368, 8.292], [8.176, 2.472, 12.003], [0.057, 10.404, 9.305], [0.241, 6.383, 11.663], [7.408, 8.88, 10.637], [10.41, 6.859, 5.469], [5.356, 8.432, 12.304], [3.802, 6.824, 6.646], [7.887, 2.335, 10.397], [9.294, 2.764, 6.535], [7.871, 4.826, 9.895], [5.089, 1.95, 6.263], [6.312, 7.771, 11.19], [2.872, 4.067, 9.868], [7.906, 3.385, 9.136], [4.538, 2.095, 10.297], [3.947, 0.714, 8.164], [6.309, 10.132, 15.674], [9.305, 6.053, 7.686], [10.298, 1.186, 10.221], [6.349, 5.993, 7.641], [0.993, 5.414, 12.734], [3.348, 3.081, 14.038], [7.565, 9.588, 9.135], [6.233, 4.165, 5.704], [0.485, 7.881, 12.229], [6.339, 5.727, 6.034], [6.504, 0.295, 8.909], [4.954, 0.722, 9.448], [1.208, 9.221, 11.776], [2.498, 0.951, 6.019], [7.126, 8.416, 8.116], [6.422, 2.822, 6.572], [9.533, 4.225, 5.809], [9.19, 6.083, 11.769], [5.51, 7.247, 9.889], [1.926, 2.044, 11.29], [4.568, 10.094, 10.534], [5.906, 7.376, 8.346], [2.002, 2.904, 19.318], [7.22, 5.423, 18.23], [9.386, 5.963, 14.474], [8.932, 7.111, 23.102], [5.694, 8.134, 19.494], [1.929, 8.366, 21.518], [3.544, 9.548, 19.732], [1.932, 0.391, 21.712], [3.681, 9.778, 22.002], [5.431, 8.366, 21.52], [5.408, 2.811, 19.363], [0.185, 5.962, 23.526], [3.681, 3.155, 23.473], [8.932, 5.639, 21.716], [0.182, 8.401, 23.474], [5.43, 3.115, 21.516], [7.178, 3.154, 23.472], [7.181, 8.404, 23.477], [3.683, 0.715, 23.526], [5.618, 9.426, 17.932], [7.241, 9.469, 19.943], [5.721, 6.892, 17.761], [3.682, 4.526, 22.001], [0.182, 9.776, 22.004], [1.536, 3.977, 17.583], [8.989, 1.679, 17.649], [0.182, 3.153, 23.471], [7.181, 0.714, 23.531], [1.932, 3.116, 21.516], [2.014, 6.58, 18.155], [6.671, 7.616, 15.337], [3.682, 5.964, 23.529], [2.419, 1.705, 17.536], [8.931, 8.366, 21.52], [5.434, 0.39, 21.712], [8.976, 2.807, 19.415], [4.804, 2.7, 14.61], [5.43, 5.64, 21.713], [2.377, 1.785, 14.497], [7.181, 9.776, 22.006], [8.856, 6.791, 17.409], [1.933, 7.111, 23.1], [3.735, 0.247, 18.052], [5.442, 4.348, 18.008], [0.201, 5.546, 18.059], [8.931, 0.39, 21.717], [0.168, 9.51, 19.837], [5.432, 1.861, 23.1], [3.532, 4.335, 19.696], [8.931, 1.862, 23.101], [5.431, 7.111, 23.102], [7.18, 5.965, 23.526], [3.79, 7.158, 16.307], [6.082, 1.204, 14.397], [7.18, 1.739, 19.323], [0.182, 0.714, 23.527], [1.933, 1.863, 23.1], [7.374, 6.941, 19.624], [3.692, 1.732, 19.682], [1.854, 8.164, 19.455], [7.18, 4.527, 22.001], [0.275, 1.642, 19.316], [0.183, 4.527, 22.001], [3.741, 9.715, 16.186], [7.226, 4.207, 19.882], [0.249, 4.253, 19.829], [8.937, 8.33, 19.361], [1.934, 5.641, 21.71], [3.928, 5.81, 18.095], [3.678, 8.405, 23.472], [8.931, 3.116, 21.518], [7.169, 0.628, 17.417], [8.906, 9.716, 17.801], [7.706, 3.979, 12.408], [0.015, 6.995, 19.479], [10.435, 0.367, 17.91], [5.293, 1.474, 17.722], [5.335, 8.457, 16.285], [1.596, 9.259, 17.713], [3.921, 7.063, 19.612], [8.624, 3.277, 16.177], [10.442, 3.624, 15.432], [7.407, 4.987, 16.133], [7.289, 1.929, 15.834], [0.931, 6.355, 16.0], [1.446, 2.564, 16.056], [2.776, 10.349, 14.482], [4.482, 0.164, 13.312], [0.442, 1.008, 16.266], [2.079, 7.992, 16.244], [8.123, 6.527, 15.632], [1.685, 8.763, 14.793], [8.988, 4.248, 17.971], [0.594, 5.216, 14.58]]}, "structure_after_r2SCAN": {"cell_angstrom": [10.5, 10.5, 29.0], "elements": "Si O O O O O O O O O Si Si O Si O O O O O Si O O Si Si Si O O Si O O O O O Si Si Si Si O O O Si O Si O O Si O Si O O O O O O O Si Si O O Si O Si Si O O Si O O O O O Si Hf Hf O Hf Hf O O O Hf O Hf O O O O O O O O O O O Hf Hf O O O O O O O O O O O Hf O O O Hf O Hf Hf O Hf O O Hf O Hf Hf O O Hf O O Hf O O Hf Hf O Hf O O O Hf O Hf O O Hf O O O Ti O Ti O O Mg O O O O Ti Mg O O Ti Ti O O Ti", "tags": "0100100000001111101000011001101000111101010101101010101100100110000111101112121222122222222111221122211212211212121112121222111221112121111212211111111111111111111111", "positions_angstrom": [[1.001, 0.464, 6.467], [0.899, 9.356, 10.197], [0.733, 9.462, 5.84], [10.414, 1.648, 6.126], [2.827, 9.221, 12.114], [9.079, 9.995, 8.804], [3.467, 5.588, 7.679], [7.79, 6.24, 5.479], [2.524, 7.428, 5.854], [0.857, 7.606, 7.792], [3.625, 1.691, 6.931], [9.263, 5.832, 6.062], [9.925, 2.488, 12.296], [4.378, 9.669, 12.017], [7.518, 1.377, 12.769], [2.708, 4.322, 14.734], [6.847, 6.404, 11.885], [1.061, 4.887, 8.028], [0.707, 0.141, 12.476], [0.24, 6.236, 8.422], [2.949, 3.075, 7.417], [9.174, 3.035, 8.158], [0.988, 7.881, 6.189], [7.923, 5.292, 11.46], [3.352, 2.944, 10.906], [4.939, 6.402, 5.531], [7.831, 2.153, 6.101], [0.548, 1.53, 11.623], [0.509, 6.383, 10.006], [4.55, 7.909, 7.611], [3.792, 3.577, 12.323], [6.599, 3.22, 8.158], [0.977, 0.293, 8.073], [2.572, 4.368, 8.292], [8.307, 2.501, 11.953], [0.061, 10.409, 9.307], [0.31, 6.422, 11.618], [7.417, 8.885, 10.636], [10.41, 6.859, 5.469], [5.354, 8.413, 12.288], [3.802, 6.824, 6.646], [7.944, 2.334, 10.375], [9.294, 2.764, 6.535], [7.877, 4.828, 9.89], [5.089, 1.95, 6.263], [6.338, 7.763, 11.191], [2.897, 4.083, 9.847], [7.906, 3.385, 9.136], [4.606, 2.105, 10.25], [3.947, 0.714, 8.164], [6.617, 10.254, 15.49], [9.305, 6.053, 7.686], [10.377, 1.222, 10.2], [6.349, 5.993, 7.641], [1.192, 5.435, 12.559], [3.606, 3.237, 13.902], [7.565, 9.588, 9.135], [6.233, 4.165, 5.704], [0.536, 7.904, 12.237], [6.339, 5.727, 6.034], [6.504, 0.295, 8.909], [4.972, 0.722, 9.42], [1.245, 9.257, 11.782], [2.498, 0.951, 6.019], [7.126, 8.416, 8.116], [6.422, 2.822, 6.572], [9.533, 4.225, 5.809], [9.275, 6.05, 11.732], [5.54, 7.22, 9.894], [2.043, 2.057, 11.305], [4.604, 10.075, 10.48], [5.906, 7.376, 8.346], [2.323, 3.074, 19.078], [7.534, 5.608, 17.974], [9.702, 6.13, 14.287], [9.266, 7.311, 22.829], [6.024, 8.308, 19.238], [2.263, 8.565, 21.245], [3.866, 9.726, 19.496], [2.266, 0.591, 21.44], [4.015, 9.978, 21.729], [5.765, 8.566, 21.247], [5.717, 2.991, 19.1], [0.519, 6.161, 23.253], [4.015, 3.354, 23.2], [9.266, 5.839, 21.443], [0.516, 8.601, 23.202], [5.764, 3.315, 21.244], [7.512, 3.353, 23.199], [7.515, 8.604, 23.204], [4.017, 0.914, 23.253], [5.896, 9.595, 17.696], [7.569, 9.67, 19.652], [6.046, 7.068, 17.496], [4.016, 4.726, 21.729], [0.516, 9.976, 21.731], [1.822, 4.123, 17.34], [9.314, 1.846, 17.41], [0.516, 3.353, 23.198], [7.515, 0.914, 23.258], [2.266, 3.316, 21.244], [2.342, 6.71, 17.933], [6.944, 7.78, 15.068], [4.016, 6.164, 23.256], [2.715, 1.852, 17.316], [9.265, 8.566, 21.247], [5.768, 0.59, 21.439], [9.3, 3.001, 19.157], [5.048, 2.852, 14.481], [5.764, 5.84, 21.44], [2.614, 1.956, 14.316], [7.515, 9.976, 21.733], [9.148, 6.974, 17.148], [2.267, 7.311, 22.827], [4.057, 0.409, 17.824], [5.769, 4.524, 17.748], [0.506, 5.724, 17.807], [9.265, 0.589, 21.444], [0.486, 9.708, 19.56], [5.766, 2.061, 22.827], [3.861, 4.513, 19.427], [9.265, 2.062, 22.829], [5.765, 7.311, 22.829], [7.514, 6.165, 23.253], [4.088, 7.315, 16.057], [6.269, 1.298, 14.271], [7.501, 1.937, 19.06], [0.516, 0.914, 23.254], [2.267, 2.063, 22.827], [7.7, 7.124, 19.368], [4.012, 1.91, 19.441], [2.193, 8.31, 19.204], [7.514, 4.727, 21.728], [0.593, 1.841, 19.081], [0.517, 4.727, 21.728], [4.034, 9.893, 15.96], [7.559, 4.396, 19.616], [0.572, 4.447, 19.569], [9.264, 8.513, 19.098], [2.268, 5.841, 21.437], [4.255, 5.98, 17.834], [4.012, 8.605, 23.199], [9.265, 3.315, 21.245], [7.492, 0.782, 17.214], [9.23, 9.88, 17.532], [7.785, 3.981, 12.401], [0.336, 7.184, 19.21], [10.743, 0.541, 17.682], [5.603, 1.641, 17.48], [5.629, 8.606, 16.042], [1.933, 9.383, 17.479], [4.251, 7.241, 19.344], [8.877, 3.451, 15.913], [10.703, 3.754, 15.214], [7.702, 5.167, 15.88], [7.561, 2.07, 15.627], [1.216, 6.489, 15.818], [1.715, 2.725, 15.875], [2.935, 10.523, 14.378], [4.629, 0.255, 13.191], [0.759, 1.123, 16.028], [2.36, 8.111, 16.04], [8.41, 6.712, 15.39], [1.892, 8.897, 14.621], [9.3, 4.426, 17.704], [0.872, 5.327, 14.404]]}, "run_times": ["melt and quench of 2 cells with the learned potential PET-MAD, 64 runs (166 atoms): 2,293 to 5,733 s each on 4 vCPUs (AMD EPYC, Intel Xeon).", "r²SCAN relaxation, 127 runs (166 atoms): 90 to 1,188 s each on 16 vCPUs (AMD EPYC, Intel Xeon).", "HSE06 single point, 4 runs (166 atoms): 429 to 590 s each on 16 vCPUs (AMD EPYC)."]}